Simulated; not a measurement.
{"formula": "Sr2PrSbO6", "space_group": "P2_1/c", "property": "infrared spectrum", "method": {"name": "r²SCAN, from the harmonic vibrations at Γ and the Born charges", "program": "our DFT code", "known_error": "In our tests of r²SCAN on 200 measured infrared and Raman lines of 41 crystals, half of the frequencies were within 1.6% and nine in ten within 7%, soft ones worst, but no intensity was compared with a measurement; none of those tests used our PAW files with 4f in the core."}, "notes": ["By symmetry, the optical modes are 12Ag + 12Bg, seen in Raman spectra alone; and 17Au + 16Bu, seen in infrared spectra alone.", "Only a few kinds of bond are examined in naming a mode's motion, so it may also stretch others.", "The lines are at their harmonic, transverse frequencies. Stability away from Γ wasn't calculated. Intensities are areas, averaged over directions and for a mole of the formula as it's written. A relative one has the largest as 100, and is null where symmetry forbids the line. Brackets give the direction of the field that is absorbed. Only the main shares of the kinetic energy are given.", "The values leave out spin–orbit coupling.", "The remaining notes are on the crystal's structure and ground state.", "Pr is calculated as trivalent, with its 4f electrons held in the core, so their moment and levels are left out. Its PAW file is pslibrary's, regenerated with an added f projector that was set by agreement with VASP.", "Pr's filled 4f level can really lie above the anions' bands, and narrow the gap greatly.", "The gap in r²SCAN is usually too narrow, unless a real 4f level lies inside it.", "The ground state's values with spin–orbit coupling are our DFT code's without it, plus the changes that VASP finds in r²SCAN, since our DFT code can't add it with our PAW files that hold 4f electrons in the core."], "caution": "Some of these results are doubtful; see the notes after them.", "structure": {"cell": {"a": 5.898, "b": 6.03, "c": 10.241, "beta": 124.74}, "sites": [["Sr", "4e", 0.2617, 0.0432, 0.7498], ["Pr", "2a", 0, 0, 0], ["Sb", "2d", 0.5, 0, 0.5], ["O", "4e", 0.1801, 0.0342, 0.2731], ["O", "4e", 0.2746, 0.6869, 0.0462], ["O", "4e", 0.3721, 0.2283, 0.0536]], "relaxed_in": "r²SCAN", "starting_structure": "a calculated one from the Open Quantum Materials Database"}, "values": {"infrared_active_lines": 33, "strongest_line_cm-1": 354, "its_intensity_km_per_mol": 975, "total_intensity_km_per_mol": 7985, "highest_polar_longitudinal_frequency_cm-1": 689, "lines": [{"frequency_cm-1": 82, "symmetry": "Au (∥ b)", "relative_intensity": 0, "raman_active": false, "kinetic_energy": "Pr 38%, Sr 35%"}, {"frequency_cm-1": 86, "symmetry": "Bu (⊥ b)", "relative_intensity": 3, "raman_active": false, "kinetic_energy": "Pr 52%, Sr 29%"}, {"frequency_cm-1": 96, "symmetry": "Au (∥ b)", "relative_intensity": 3, "raman_active": false, "kinetic_energy": "Sr 66%, Pr 15%"}, {"frequency_cm-1": 105, "symmetry": "Ag", "relative_intensity": null, "raman_active": true, "kinetic_energy": "Sr 89%"}, {"frequency_cm-1": 106, "symmetry": "Bu (⊥ b)", "relative_intensity": 15, "raman_active": false, "kinetic_energy": "Sr 43%, Sb 28%, O 28%"}, {"frequency_cm-1": 112, "symmetry": "Ag", "relative_intensity": null, "raman_active": true, "kinetic_energy": "Sr 51%, O 49%"}, {"frequency_cm-1": 112, "symmetry": "Bg", "relative_intensity": null, "raman_active": true, "kinetic_energy": "Sr 84%, O 16%"}, {"frequency_cm-1": 119, "symmetry": "Au (∥ b)", "relative_intensity": 3, "raman_active": false, "kinetic_energy": "Sr 57%, Sb 22%"}, {"frequency_cm-1": 121, "symmetry": "Ag", "relative_intensity": null, "raman_active": true, "kinetic_energy": "Sr 92%"}, {"frequency_cm-1": 123, "symmetry": "Au (∥ b)", "relative_intensity": 0, "raman_active": false, "kinetic_energy": "Pr 67%, Sb 22%"}, {"frequency_cm-1": 129, "symmetry": "Bu (⊥ b)", "relative_intensity": 15, "raman_active": false, "kinetic_energy": "Sr 55%, Pr 20%, Sb 16%"}, {"frequency_cm-1": 136, "symmetry": "Bg", "relative_intensity": null, "raman_active": true, "kinetic_energy": "Sr 74%, O 26%"}, {"frequency_cm-1": 144, "symmetry": "Bg", "relative_intensity": null, "raman_active": true, "kinetic_energy": "Sr 92%"}, {"frequency_cm-1": 145, "symmetry": "Bu (⊥ b)", "relative_intensity": 16, "raman_active": false, "kinetic_energy": "Sr 60%, Pr 16%"}, {"frequency_cm-1": 150, "symmetry": "Au (∥ b)", "relative_intensity": 15, "raman_active": false, "kinetic_energy": "Sr 61%, Pr 15%"}, {"frequency_cm-1": 157, "symmetry": "Bg", "relative_intensity": null, "raman_active": true, "kinetic_energy": "O 68%, Sr 32%", "motion": "turns SbO₆ groups"}, {"frequency_cm-1": 169, "symmetry": "Au (∥ b)", "relative_intensity": 20, "raman_active": false, "kinetic_energy": "Pr 34%, Sb 32%, O 30%"}, {"frequency_cm-1": 178, "symmetry": "Ag", "relative_intensity": null, "raman_active": true, "kinetic_energy": "O 50%, Sr 50%"}, {"frequency_cm-1": 178, "symmetry": "Bu (⊥ b)", "relative_intensity": 49, "raman_active": false, "kinetic_energy": "Pr 50%, O 29%, Sb 20%"}, {"frequency_cm-1": 180, "symmetry": "Bu (⊥ b)", "relative_intensity": 40, "raman_active": false, "kinetic_energy": "Pr 63%, O 22%"}, {"frequency_cm-1": 183, "symmetry": "Bg", "relative_intensity": null, "raman_active": true, "kinetic_energy": "O 97%", "motion": "turns SbO₆ groups"}, {"frequency_cm-1": 194, "symmetry": "Au (∥ b)", "relative_intensity": 26, "raman_active": false, "kinetic_energy": "Pr 41%, Sb 29%, O 28%"}, {"frequency_cm-1": 201, "symmetry": "Ag", "relative_intensity": null, "raman_active": true, "kinetic_energy": "O 86%", "motion": "turns SbO₆ groups"}, {"frequency_cm-1": 201, "symmetry": "Au (∥ b)", "relative_intensity": 0, "raman_active": false, "kinetic_energy": "O 43%, Pr 31%, Sr 23%"}, {"frequency_cm-1": 205, "symmetry": "Bu (⊥ b)", "relative_intensity": 9, "raman_active": false, "kinetic_energy": "Pr 31%, Sr 29%, O 27%"}, {"frequency_cm-1": 242, "symmetry": "Au (∥ b)", "relative_intensity": 1, "raman_active": false, "kinetic_energy": "O 78%", "motion": "bends SbO₆ groups"}, {"frequency_cm-1": 250, "symmetry": "Bg", "relative_intensity": null, "raman_active": true, "kinetic_energy": "O 88%", "motion": "turns SbO₆ groups"}, {"frequency_cm-1": 257, "symmetry": "Au (∥ b)", "relative_intensity": 1, "raman_active": false, "kinetic_energy": "O 86%", "motion": "bends SbO₆ groups"}, {"frequency_cm-1": 263, "symmetry": "Ag", "relative_intensity": null, "raman_active": true, "kinetic_energy": "O 97%", "motion": "turns SbO₆ groups"}, {"frequency_cm-1": 267, "symmetry": "Bu (⊥ b)", "relative_intensity": 6, "raman_active": false, "kinetic_energy": "O 83%", "motion": "bends SbO₆ groups"}, {"frequency_cm-1": 270, "symmetry": "Bu (⊥ b)", "relative_intensity": 3, "raman_active": false, "kinetic_energy": "O 80%", "motion": "bends SbO₆ groups"}, {"frequency_cm-1": 299, "symmetry": "Au (∥ b)", "relative_intensity": 18, "raman_active": false, "kinetic_energy": "O 92%", "motion": "bends SbO₆ groups"}, {"frequency_cm-1": 324, "symmetry": "Bu (⊥ b)", "relative_intensity": 6, "raman_active": false, "kinetic_energy": "O 76%, Sb 19%", "motion": "bends SbO₆ groups"}, {"frequency_cm-1": 329, "symmetry": "Au (∥ b)", "relative_intensity": 83, "raman_active": false, "kinetic_energy": "O 50%, Sb 46%", "motion": "bends SbO₆ groups"}, {"frequency_cm-1": 344, "symmetry": "Bu (⊥ b)", "relative_intensity": 86, "raman_active": false, "kinetic_energy": "O 66%, Sb 31%", "motion": "bends SbO₆ groups"}, {"frequency_cm-1": 346, "symmetry": "Ag", "relative_intensity": null, "raman_active": true, "kinetic_energy": "O 99%", "motion": "bends SbO₆ groups"}, {"frequency_cm-1": 354, "symmetry": "Bu (⊥ b)", "relative_intensity": 100, "raman_active": false, "kinetic_energy": "O 67%, Sb 30%", "motion": "bends SbO₆ groups"}, {"frequency_cm-1": 368, "symmetry": "Bg", "relative_intensity": null, "raman_active": true, "kinetic_energy": "O 98%", "motion": "bends SbO₆ groups"}, {"frequency_cm-1": 374, "symmetry": "Bu (⊥ b)", "relative_intensity": 7, "raman_active": false, "kinetic_energy": "O 70%, Sb 25%", "motion": "bends SbO₆ groups"}, {"frequency_cm-1": 381, "symmetry": "Au (∥ b)", "relative_intensity": 2, "raman_active": false, "kinetic_energy": "O 67%, Sb 27%", "motion": "bends SbO₆ groups"}, {"frequency_cm-1": 394, "symmetry": "Bg", "relative_intensity": null, "raman_active": true, "kinetic_energy": "O 99%", "motion": "bends SbO₆ groups"}, {"frequency_cm-1": 399, "symmetry": "Ag", "relative_intensity": null, "raman_active": true, "kinetic_energy": "O 100%", "motion": "bends SbO₆ groups"}, {"frequency_cm-1": 401, "symmetry": "Ag", "relative_intensity": null, "raman_active": true, "kinetic_energy": "O 100%", "motion": "bends SbO₆ groups"}, {"frequency_cm-1": 432, "symmetry": "Bg", "relative_intensity": null, "raman_active": true, "kinetic_energy": "O 100%", "motion": "bends SbO₆ groups"}, {"frequency_cm-1": 446, "symmetry": "Au (∥ b)", "relative_intensity": 2, "raman_active": false, "kinetic_energy": "O 79%, Sb 16%", "motion": "bends SbO₆ groups"}, {"frequency_cm-1": 539, "symmetry": "Ag", "relative_intensity": null, "raman_active": true, "kinetic_energy": "O 100%", "motion": "stretches Sb–O antisymmetrically"}, {"frequency_cm-1": 549, "symmetry": "Bg", "relative_intensity": null, "raman_active": true, "kinetic_energy": "O 100%", "motion": "stretches Sb–O antisymmetrically"}, {"frequency_cm-1": 551, "symmetry": "Ag", "relative_intensity": null, "raman_active": true, "kinetic_energy": "O 100%", "motion": "stretches Sb–O antisymmetrically"}, {"frequency_cm-1": 563, "symmetry": "Bu (⊥ b)", "relative_intensity": 31, "raman_active": false, "kinetic_energy": "O 95%", "motion": "stretches Sb–O antisymmetrically"}, {"frequency_cm-1": 564, "symmetry": "Au (∥ b)", "relative_intensity": 37, "raman_active": false, "kinetic_energy": "O 93%", "motion": "stretches Sb–O antisymmetrically"}, {"frequency_cm-1": 569, "symmetry": "Au (∥ b)", "relative_intensity": 42, "raman_active": false, "kinetic_energy": "O 94%", "motion": "stretches Sb–O antisymmetrically"}, {"frequency_cm-1": 574, "symmetry": "Bu (⊥ b)", "relative_intensity": 80, "raman_active": false, "kinetic_energy": "O 95%", "motion": "stretches Sb–O antisymmetrically"}, {"frequency_cm-1": 587, "symmetry": "Au (∥ b)", "relative_intensity": 27, "raman_active": false, "kinetic_energy": "O 94%", "motion": "stretches Sb–O antisymmetrically"}, {"frequency_cm-1": 589, "symmetry": "Bu (⊥ b)", "relative_intensity": 75, "raman_active": false, "kinetic_energy": "O 94%", "motion": "stretches Sb–O antisymmetrically"}, {"frequency_cm-1": 660, "symmetry": "Bg", "relative_intensity": null, "raman_active": true, "kinetic_energy": "O 99%", "motion": "stretches Sb–O antisymmetrically"}, {"frequency_cm-1": 704, "symmetry": "Bg", "relative_intensity": null, "raman_active": true, "kinetic_energy": "O 100%", "motion": "stretches Sb–O symmetrically"}, {"frequency_cm-1": 712, "symmetry": "Ag", "relative_intensity": null, "raman_active": true, "kinetic_energy": "O 100%", "motion": "stretches Sb–O symmetrically"}]}, "ground_state": {"method": "r²SCAN", "program": "our DFT code", "energy_above_hull_meV_per_atom": 0, "magnetic_order_without_4f_moments": "none"}, "notes_on_the_results": {"notes": ["The second strongest line, at 344 cm⁻¹, is 86% as strong as the strongest, so a small error could make them change places.", "The Born charges, as means over directions and each element's atoms, are 2.45 for Sr, 4.28 for Pr, 4.96 for Sb and −2.36 for O. A line's dipole needn't follow from the mean Born charges, since their principal values run from −3.35 to −1.75 for O.", "The remaining notes are on the crystal's structure and ground state.", "Learned potentials relaxed some other structures of this formula and put them higher, and DFT didn't calculate them, so one may still be lower."]}, "run_times": {"this_property": ["Our DFT code, r²SCAN DFPT Γ-point phonons, permittivity and Born charges with their ground state (20 atoms, 36 k-points, 144-point k-mesh for the field's response in a reduced basis): 9.5 min on 16 vCPUs (AMD EPYC)."]}}